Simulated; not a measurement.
{"formula": "BaSr2In2O6", "space_group": "I4mm", "property": "Pockels effect", "method": {"name": "r²SCAN perturbation theory for χ⁽²⁾, the Raman tensors, the Born charges and the vibrations at Γ, in a clamped cell at 0 K and at low optical frequency", "program": "The DFT code, with our own scripts for combining those by Veithen, Gonze and Ghosez's formula", "known_error": "In our tests of χ⁽²⁾, from which the electrons' part follows, on CdTe, ZnGeP₂, GaAs and ZnO, whose gaps in r²SCAN are under 1.5 eV, the largest entries were 1.2, 1.2, 1.35 and 3.2 times those measured with infrared light (ZnO's by Zu et al., arXiv:2304.14532), and a smaller entry was far rougher."}, "notes": ["The electrons' response keeps r²SCAN's own gap, which is about 1.4 eV on its k-mesh, though a mesh can miss the band edges. The electrons' part of r doesn't rest on the vibrations, and is given for its own best directions.", "The remaining notes are on the crystal's structure and ground state.", "The gap of an oxide of Zn, Cd, In or tetravalent Sn in r²SCAN is often half the real one."], "structure": {"cell": {"a": 4.143, "c": 20.713}, "sites": [["Ba", "2a", 0, 0, 0], ["Sr", "2a", 0, 0, 0.1837], ["Sr", "2a", 0, 0, 0.3643], ["In", "2a", 0, 0, 0.5843], ["In", "2a", 0, 0, 0.7811], ["O", "2a", 0, 0, 0.4827], ["O", "2a", 0, 0, 0.8807], ["O", "4b", 0, 0.5, 0.1057], ["O", "4b", 0, 0.5, 0.2637]], "relaxed_in": "r²SCAN", "starting_structure": "a calculated one from the Materials Project"}, "values": {"largest_r_pm_per_V": null, "largest_n3r_pm_per_V": null, "largest_n3r_over_the_permittivity_along_the_field_pm_per_V": null, "largest_electrons_part_pm_per_V": 0.24, "refractive_indices_for_light_polarised": {"across c": 2.031, "along c": 1.962}}, "ground_state": {"method": "r²SCAN", "program": "dft", "energy_above_hull_meV_per_atom": 46, "magnetic_order": "none"}, "notes_on_the_results": {"notes": ["No r is given. A vibration at Γ is imaginary, at 55i cm⁻¹, so in r²SCAN the crystal would distort, unless zero-point motion or heat holds it. The ions' response is given only at a minimum. That vibration's kinetic energy is 52% Sr and 47% O. Moving the atoms along the vibration at 55i cm⁻¹ would lower the space group to Cm, or further, depending on how its components are combined."]}, "run_times": {"this_property": ["r²SCAN DFPT Raman tensors and χ⁽²⁾ with their ground state (11 atoms, 64 k-points, 432-point k-mesh for the density and further k-points of its own for the field's response): 3.3 min on 16 vCPUs (Intel Xeon).", "r²SCAN DFPT Γ-point phonons, permittivity and Born charges with their ground state (11 atoms, 100 k-points, further k-points of its own for the field's response): 58 s on 16 vCPUs (Intel Xeon).", "Together these used 69 vCPU-minutes."]}}